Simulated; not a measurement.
{"formula": "Al2Si2O7", "space_group": "C2/c", "property": "Seebeck coefficient against doping and temperature", "of": {"carriers": "holes"}, "method": {"name": "Boltzmann equation at a constant relaxation time, on r²SCAN's bands with spin–orbit coupling", "program": "The DFT code and BoltzTraP2 26.3.1"}, "notes": ["BoltzTraP2 interpolated the bands from 157 k-points that symmetry leaves distinct, and misses further points near the edges by about 2 meV.", "Each mass is that of one parabolic band with as many holes and the same conductivity or Seebeck coefficient.", "The values without an axis are for grains of all orientations side by side. In so low a symmetry the axes are the conductivity's principal ones, which are found anew at each doping and temperature.", "While one sign of carrier conducts, the coefficient depends on how the relaxation time changes with energy, and not on its length. The second set of values has scattering in proportion to the density of states, which in doped crystals missed measurements by more, nearly always falling short, and sometimes had the wrong sign.", "Doping only moves the Fermi level in the static crystal's bands, which is crude at 10²¹ per cm³. Phonon drag and polarons are left out, and whether the crystal can be so doped or so heated isn't calculated.", "The remaining notes are on the crystal's structure and ground state.", "The gap in r²SCAN is typically 20 to 30% too narrow, by our tests."], "caution": "Some of these results are doubtful; see the notes after them.", "values": {"net_doping_per_cm3": [1e+18, 1e+19, 1e+20, 1e+21], "seebeck_coefficient_microvolt_per_K": {"300 K": [696, 498, 303, 132], "600 K": [784, 585, 388, 196], "900 K": [826, 628, 429, 233]}, "seebeck_coefficient_with_scattering_by_density_of_states_microvolt_per_K": {"300 K": [636, 438, 243, 68], "600 K": [725, 526, 329, 140], "900 K": [778, 579, 382, 188]}, "seebeck_coefficient_by_axis_microvolt_per_K": {"best conducting": {"300 K": [686, 488, 292, 115], "600 K": [763, 565, 367, 174], "900 K": [805, 607, 409, 212]}, "second": {"300 K": [695, 497, 303, 158], "600 K": [810, 612, 415, 224], "900 K": [847, 648, 450, 252]}, "third": {"300 K": [734, 535, 338, 138], "600 K": [790, 592, 394, 199], "900 K": [834, 635, 437, 242]}}, "conductivity_over_relaxation_time_1e18_per_ohm_m_s": {"300 K": [0.0066, 0.066, 0.65, 5.6], "600 K": [0.0046, 0.046, 0.46, 4.1], "900 K": [0.0034, 0.034, 0.34, 3.1]}, "conductivity_over_relaxation_time_by_axis_1e18_per_ohm_m_s": {"best conducting": {"300 K": [0.011, 0.11, 1.1, 8.7], "600 K": [0.0067, 0.067, 0.66, 5.7], "900 K": [0.0045, 0.045, 0.44, 4.0]}, "second": {"300 K": [0.0056, 0.056, 0.55, 4.9], "600 K": [0.0044, 0.044, 0.44, 4.3], "900 K": [0.0036, 0.036, 0.36, 3.5]}, "third": {"300 K": [0.0033, 0.033, 0.33, 3.3], "600 K": [0.0027, 0.027, 0.27, 2.4], "900 K": [0.0021, 0.021, 0.2, 1.9]}}, "fermi_level_below_the_valence_band_top_eV": {"300 K": [-0.15, -0.09, -0.03, 0.05], "600 K": [-0.36, -0.24, -0.12, 0.01], "900 K": [-0.6, -0.42, -0.24, -0.05]}, "conductivity_mass_in_electron_masses": {"300 K": [4.3, 4.3, 4.3, 5.0], "600 K": [6.1, 6.1, 6.2, 6.8], "900 K": [8.3, 8.3, 8.4, 9.0]}, "seebeck_mass_in_electron_masses": {"300 K": [4.8, 4.8, 4.8, 5.1], "600 K": [4.7, 4.7, 4.7, 4.6], "900 K": [4.4, 4.4, 4.4, 4.2]}, "highest_power_factor_over_relaxation_time_1e10_W_per_m_K2_s": {"300 K": 9.8, "600 K": 16, "900 K": 17}, "doping_at_that_power_factor_per_cm3": {"300 K": 8e+20, "600 K": 1e+21, "900 K": 1e+21}, "seebeck_coefficient_at_that_power_factor_microvolt_per_K": {"300 K": 144, "600 K": 196, "900 K": 233}, "gap_of_these_bands_eV": 6.07}, "structure": {"cell": {"a": 6.91, "b": 7.656, "c": 9.4, "beta": 111.5}, "sites": [["Al", "8f", 0.1753, 0.0743, 0.4782], ["Si", "8f", 0.2386, 0.2533, 0.7953], ["O", "4e", 0, 0.6817, 0.25], ["O", "8f", 0.1078, 0.0901, 0.1055], ["O", "8f", 0.2144, 0.4209, 0.106], ["O", "8f", 0.2192, 0.2685, 0.366]], "relaxed_in": "r²SCAN", "starting_structure": "a calculated one from the Materials Project"}, "ground_state": {"method": "r²SCAN", "program": "dft", "energy_above_hull_meV_per_atom": 8, "magnetic_order": "none"}, "notes_on_the_results": {"notes": ["The bands have a gap of 6.07 eV, against a gap of 6.07 eV without spin–orbit coupling.", "Within 0.3 eV of their top, the valence bands have maxima at Γ (one valley), at the zone-boundary point k = (0, 0, 0.5) (one valley, 0.06 eV lower) and at a point near k = (0.08, 0.28, −0.06) (2 valleys, 0.28 eV lower). Here k is in the reciprocal axes of the conventional cell. Valleys with a barrier of under 15 meV between them count as one.", "The highest power factor is sought among the dopings of 10¹⁷ to 10²¹ per cm³ that give the coefficient the carriers' own sign, and leave the Fermi level within 0.5 eV of the gap. At 600 and 900 K it is still rising at one of those limits."], "on_the_method": {"known_error": "In our only tests with gaps over 1 eV in r²SCAN, on three oxides and TiCoSb, whose gaps reach 2.2 eV, it fell short of all 14 measured coefficients, typically by a third."}}, "run_times": {"this_property": ["r²SCAN+SOC single point with band energies, 3 runs (22 atoms, 45 k-points): from 22 s (bands at 42 k-points) to 31 s (bands at 84 k-points) on 16 vCPUs (AMD EPYC), summing to 76 s.", "BoltzTraP2, band interpolation and Boltzmann transport (22 atoms, 11 bands, 157 irreducible k-points): 6 s on 4 vCPUs (AMD EPYC).", "BoltzTraP2, band interpolation and search for valleys (22 atoms, 11 bands, 157 irreducible k-points): 3 s on 4 vCPUs (AMD EPYC).", "Together these used 21 vCPU-minutes."]}}